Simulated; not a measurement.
{"formula": "KBN2H6", "space_group": "P2_1", "property": "relaxed structure and formation energy", "method": {"name": "r²SCAN+rVV10", "program": "dft", "known_error": "On layered crystals in our tests, it missed measured formation enthalpies by 0.08 eV per atom and volumes by 1.9% on average. Its competing phases and elements may have used any of our builds. Put on one zero, their energies agreed within 0.13 meV per atom in nine of ten, but about one magnetic run in fifty ended in another state."}, "notes": ["The hull is built from a list of measured and predicted phases of these elements, in the same method. Most of those were relaxed by a learned potential and then loosely by DFT, which in a few left the potential's cell as it was.", "The formation energy leaves out zero-point energy, which matters with so much hydrogen, and in our tests those of compounds rich in N–H bonds lay 0.06 to 0.19 eV per atom below their measured enthalpies.", "A label such as N1 counts that element's sites, in the structure's order.", "The formation energy is relative to bcc K, α-rhombohedral B, N₂ molecules and H₂ molecules.", "Our list of phases has no other structure of this formula, so none was compared.", "The gap in r²SCAN+rVV10 is typically 20 to 30% too narrow, by our tests."], "caution": "Some of these results are doubtful; see the notes after them.", "structure": {"cell": {"a": 5.607, "b": 6.34, "c": 5.451, "beta": 109.53}, "sites": [["K", "2a", 0.23, 0, 0.1297], ["B", "2a", 0.3913, 0.5028, 0.2089], ["N", "2a", 0.0598, 0.6345, 0.3695], ["N", "2a", 0.1866, 0.446, 0.3259], ["H", "2a", 0.1036, 0.0911, 0.6015], ["H", "2a", 0.1679, 0.7065, 0.5377], ["H", "2a", 0.26, 0.3681, 0.4984], ["H", "2a", 0.2959, 0.5616, -0.0193], ["H", "2a", 0.4743, 0.8484, 0.7847], ["H", "2a", 0.4688, 0.1484, 0.6714]], "relaxed_in": "r²SCAN+rVV10", "before_relaxation": {"source": "a calculated one from the Materials Cloud three-dimensional crystals database, as copied in the data set Massive Atomic Diversity", "space_group": "P2_1", "cell": {"a": 5.525, "b": 5.67, "c": 6.844, "beta": 110.75}, "sites": [["K", "2a", 0.2194, 0, 0.0707], ["B", "2a", 0.4377, 0.4924, 0.2269], ["N", "2a", 0.0867, 0.6418, 0.327], ["N", "2a", 0.2186, 0.4305, 0.3046], ["H", "2a", 0.0792, 0.0986, 0.6446], ["H", "2a", 0.2018, 0.7365, 0.4559], ["H", "2a", 0.286, 0.3414, 0.4453], ["H", "2a", 0.3503, 0.5426, 0.0372], ["H", "2a", 0.4118, 0.8233, 0.7479], ["H", "2a", 0.4322, 0.1674, 0.6799]]}}, "values": {"formation_energy_eV_per_atom": -0.309, "energy_above_hull_meV_per_atom": 211, "cohesive_energy_eV_per_atom": 3.39, "band_gap_eV": 4.99, "gap_is_direct": true, "least_direct_gap_eV": 4.99, "density_g_per_cm3": 1.53, "volume_Å3_per_atom": 9.13, "magnetic_order": "none", "dimensions_of_bonding": 3, "is_polar": true, "nearest_neighbours_Å": {"N–H": 1.02, "B–H": 1.23, "K–H": 2.71}, "neighbours": {"K": "12 H at 2.71 to 3.05 Å and 4 N (2 at 2.80, 1 at 2.97 and 1 at 3.06 Å) [3 more N at 3.62 to 3.71 Å]", "B": "3 H (1 at 1.23, 1 at 1.24 and 1 at 1.25 Å) and 1 N at 1.53 Å", "N1": "2 H at 1.02 Å (106° apart), 1 N at 1.45 Å and 2 K at 2.80 and 2.97 Å", "N2": "1 H at 1.02 Å, 1 N at 1.45 Å, 1 B at 1.53 Å (N–N–B 111°) and 2 K at 2.80 and 3.06 Å", "H1 and H2": "1 N at 1.02 Å", "H3": "1 N at 1.02 Å, facing 1 N at 2.61 Å (N–H···N 115°)", "H4": "1 B at 1.24 Å and 3 K (1 at 2.83, 1 at 2.94 and 1 at 2.95 Å)", "H5 and H6": "1 B at 1.23 to 1.25 Å and 2 K at 2.71 to 2.96 Å"}, "shortest_distances_of_other_pairs_Å": {"K–B": 3.25}, "lowest_mixture_of_other_formulas": [{"formula": "K(NH3)2NH2", "space_group": "C222_1", "share_of_atoms": 0.6, "formation_energy_eV_per_atom": -0.402, "structure_is_from": "the Materials Project"}, {"formula": "KBH4", "space_group": "P4_2/nmc", "share_of_atoms": 0.3, "formation_energy_eV_per_atom": -0.461, "structure_is_from": "the Materials Project"}, {"formula": "BN", "space_group": "P6_3/mmc", "share_of_atoms": 0.1, "formation_energy_eV_per_atom": -1.409, "structure_is_from": "the Materials Project"}], "energy_above_that_mixture_meV_per_atom": 211}, "notes_on_the_results": {"notes": ["DFT reaches this structure both by itself and after a learned potential has taken the relaxation's first steps. No distortion of lower symmetry was looked for, except any that an order of spins or orbitals brings, so the crystal may be unstable against one.", "The crystal's relaxation moved far from the starting structure.", "The crystal's strongest bonds, judged by their lengths, formed layers before its relaxation, and now form a three-dimensional network. A bond that joins them, K–H, has shortened from 4.02 to 2.96 Å.", "No moments survive from a start with parallel spins.", "The band gap is direct, at a point near k = (0.25, 0.01, −0.19). The valence bands are as high at a point near k = (0.21, 0, −0.26), to within 0.01 eV. Here k is in the reciprocal axes of the conventional cell."]}, "run_times": {"relaxation_and_ground_state": ["The learned potential PET-MAD, first guess at the structure, which DFT may not use (20 atoms): 20 s on 4 vCPUs (AMD EPYC).", "r²SCAN+rVV10 single point, 2 runs (20 atoms, 48 k-points, spin-polarised): 7 s each on 16 vCPUs (AMD EPYC).", "r²SCAN+rVV10 relaxation, 5 runs (20 atoms): from 7 s (48 k-points, 2 steps) to 15 s (48 k-points, 20 steps) on 16 vCPUs (AMD EPYC), summing to 51 s.", "r²SCAN+rVV10 single point with band energies, 3 runs (20 atoms, 48 k-points): from 6 s (bands at 35 k-points) to 10 s (bands at 121 k-points) on 16 vCPUs (AMD EPYC), summing to 24 s.", "Together these used 25 vCPU-minutes."]}}